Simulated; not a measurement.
{"formula": "LiBiAs2O7", "space_group": "C2", "property": "relaxed structure and formation energy", "method": {"name": "r²SCAN", "program": "dft", "known_error": "On oxides and halides in our tests, it missed measured formation enthalpies by 0.07 eV per atom and volumes by 1% on average. Its competing phases and elements may have used any of our builds. Put on one zero, their energies agreed within 0.13 meV per atom in nine of ten, but about one magnetic run in fifty ended in another state."}, "notes": ["A learned potential took the relaxation's first steps, and DFT finished it. No distortion of lower symmetry was looked for, except any that an order of spins or orbitals brings, so the crystal may be unstable against one.", "The values with spin–orbit coupling rest on a further run, with no atom moved. All the others leave it out. In our tests on four compounds of Pb, formation energies lay 0.12 eV per atom below measured enthalpies on average without the coupling, and 0.03 below with it.", "The hull is built from a list of measured and predicted phases of these elements, in the same method. Most of those were relaxed by a learned potential and then loosely by DFT, which in a few left the potential's cell as it was.", "Without spin–orbit coupling, which lowers free atoms of Tl, Pb, Bi and Po, the cohesive energy is too high.", "A label such as O1 counts that element's sites, in the structure's order.", "Our list of phases has no other structure of this formula, so none was compared.", "With spin–orbit coupling a gap in r²SCAN is usually too narrow, so it needn't be nearer the real one than the gap without."], "structure": {"cell": {"a": 6.845, "b": 8.982, "c": 4.835, "beta": 99}, "sites": [["Li", "2a", 0, 0, 0], ["Bi", "2a", 0, 0.611, 0], ["As", "4c", 0.2326, 0.3191, 0.4157], ["O", "2b", 0, 0.3705, 0.5], ["O", "4c", 0.1212, 0.8072, 0.2721], ["O", "4c", 0.2206, 0.1614, 0.2292], ["O", "4c", 0.2254, 0.9703, 0.7669]], "relaxed_in": "r²SCAN", "before_relaxation": {"source": "a calculated one from the Alexandria database", "space_group": "C2", "cell": {"a": 6.928, "b": 9.212, "c": 4.916, "beta": 99.76}, "sites": [["Li", "2a", 0, 0, 0], ["Bi", "2a", 0, 0.6164, 0], ["As", "4c", 0.2312, 0.32, 0.4104], ["O", "2b", 0, 0.3718, 0.5], ["O", "4c", 0.1169, 0.8119, 0.2766], ["O", "4c", 0.2204, 0.162, 0.2266], ["O", "4c", 0.2343, 0.9703, 0.7784]]}}, "values": {"formation_energy_eV_per_atom": -1.516, "energy_above_hull_meV_per_atom": 44, "cohesive_energy_eV_per_atom": 4.2, "band_gap_eV": 3.58, "gap_is_direct": false, "least_direct_gap_eV": 3.71, "density_g_per_cm3": 5.4, "volume_Å3_per_atom": 13.35, "magnetic_order": "none", "formation_energy_with_spin_orbit_eV_per_atom": -1.466, "band_gap_with_spin_orbit_eV": 3.12, "least_direct_gap_with_spin_orbit_eV": 3.2, "dimensions_of_bonding": 3, "is_polar": true, "nearest_neighbours_Å": {"As–O": 1.67, "Li–O": 2.07, "Bi–O": 2.28}, "neighbours": {"Li": "6 O (2 at 2.07, 2 at 2.25 and 2 at 2.26 Å) [LiO₆ octahedron, angles 80 to 108°]", "Bi": "6 O (2 at 2.28 and 4 at 2.40 Å)", "As": "4 O (2 at 1.67, 1 at 1.68 and 1 at 1.77 Å) [AsO₄ tetrahedron, angles 98 to 114°]", "O1": "2 As at 1.77 Å (150° apart)", "O2, O3 and O4": "1 As at 1.67 to 1.68 Å, 1 Li at 2.07 to 2.26 Å and 1 Bi at 2.28 to 2.40 Å"}, "shortest_distances_of_other_pairs_Å": {"Li–Bi": 3.49}, "lowest_mixture_of_other_formulas": [{"formula": "BiAsO4", "space_group": "I4_1/a", "share_of_atoms": 0.545, "formation_energy_eV_per_atom": -1.43, "structure_is_from": "the Materials Project"}, {"formula": "LiAsO3", "space_group": "R-3", "share_of_atoms": 0.455, "formation_energy_eV_per_atom": -1.716, "structure_is_from": "the Materials Project"}], "energy_above_that_mixture_meV_per_atom": 44}, "notes_on_the_results": {"notes": ["Through its 6 O, Li shares edges with 3 Bi, and corners with 6 As. Through its 6 O, Bi shares edges with 3 Li, and corners with 6 As. Through its 4 O, As shares corners with 3 Li, 3 Bi and 1 As (As–O–As 150°).", "The formation energy is relative to bcc Li, rhombohedral Bi, black As (not its usual form) and O₂ molecules.", "No moments survive from a start with parallel spins.", "The band gap is indirect, from a point near k = (0.62, 0, 0.21) to the zone-boundary point k = (0, 0, 0.5). The least direct gap lies at the zone-boundary point k = (0, 0, 0.5). Here k is in the reciprocal axes of the conventional cell.", "Without spin–orbit coupling, a wide gap in r²SCAN of an oxide of Bi is typically within about 10% of the measured edge of absorption."]}, "run_times": {"relaxation_and_ground_state": ["The learned potential PET-MAD, first guess at the structure, which DFT may not use (11 atoms): 15 s on 4 vCPUs (Intel Xeon).", "r²SCAN single point, 3 runs (11 atoms): from 10 s (48 k-points) to 39 s (288 k-points) on 4 vCPUs (Intel Xeon), summing to 72 s.", "r²SCAN relaxation (11 atoms, 75 k-points, 7 steps): 31 s on 4 vCPUs (Intel Xeon).", "r²SCAN single point with band energies (11 atoms, 75 k-points, bands at 130 k-points): 11 s on 16 vCPUs (Intel Xeon).", "r²SCAN single point with band energies, 2 runs (11 atoms, 75 k-points): 17 s (bands at 34 k-points) and 23 s (bands at 39 k-points) on 4 vCPUs (Intel Xeon).", "r²SCAN+SOC single point with band energies, 2 runs (11 atoms, 48 k-points): 14 s (with a search for the band edges over many further k-points) and 16 s (bands at 12 k-points) on 16 vCPUs (Intel Xeon).", "Together these used 21 vCPU-minutes."]}}